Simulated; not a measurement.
{"formula": "C26H34Cl2N6O4", "space_group": "P-1", "property": "effective masses", "method": {"name": "r²SCAN+rVV10 without spin–orbit coupling or phonons, as the bare bands' conductivity masses, averaged over each edge's carriers at 300 K", "program": "The DFT code and BoltzTraP2 26.3.1"}, "notes": ["A carrier's mass is the harmonic mean over directions.", "The distance to the next band is the least at one k-point, among the states within 0.1 eV of the edge.", "A density-of-states mass gives the effective density of states at 300 K, and can lie under the conductivity mass where a band isn't parabolic.", "Values are capped at 50 mₑ. A heavier mass is only rough, and the interpolation's noise can make it far too light.", "Coordinates of k are in the reciprocal axes of the conventional cell.", "The remaining notes are on the crystal's structure and ground state.", "In a crystal of molecules, the gap in r²SCAN+rVV10 was typically 35 to 45% narrower than by G₀W₀ in our tests."], "structure": {"cell": {"a": 7.461, "b": 9.657, "c": 10.201, "alpha": 69.79, "beta": 71.89, "gamma": 82.55}, "sites": [["C", "2i", 0.0236, 0.0336, 0.2283], ["C", "2i", 0.0308, 0.8839, 0.2679], ["C", "2i", 0.1261, 0.2764, 0.0435], ["C", "2i", 0.133, 0.1213, 0.0887], ["C", "2i", 0.1452, 0.8107, 0.1697], ["C", "2i", 0.1516, 0.6564, 0.2057], ["C", "2i", 0.2384, 0.3545, 0.9091], ["C", "2i", 0.2535, 0.0524, 0.9903], ["C", "2i", 0.2563, 0.8937, 0.0298], ["C", "2i", 0.2613, 0.593, 0.1046], ["C", "2i", 0.3589, 0.2763, 0.8219], ["C", "2i", 0.3638, 0.6853, 0.9685], ["C", "2i", 0.4544, 0.0047, 0.5758], ["H", "2i", 0.0509, 0.1834, 0.6258], ["H", "2i", 0.0644, 0.9095, 0.6984], ["H", "2i", 0.0317, 0.3315, 0.1161], ["H", "2i", 0.075, 0.2665, 0.3608], ["H", "2i", 0.0681, 0.5893, 0.3117], ["H", "2i", 0.2555, 0.3047, 0.3839], ["H", "2i", 0.2356, 0.474, 0.8684], ["H", "2i", 0.2679, 0.4744, 0.1294], ["H", "2i", 0.2977, 0.4751, 0.5019], ["H", "2i", 0.3163, 0.0692, 0.3425], ["H", "2i", 0.3227, 0.8834, 0.4283], ["H", "2i", 0.3544, 0.0979, 0.5738], ["H", "2i", 0.381, 0.9038, 0.6492], ["H", "2i", 0.4531, 0.335, 0.7168], ["H", "2i", 0.4506, 0.6384, 0.8859], ["H", "2i", 0.4776, 0.3822, 0.4509], ["H", "2i", 0.4756, 0.9549, 0.2615], ["O", "2i", 0.2103, 0.2454, 0.3397], ["O", "2i", 0.3402, 0.3864, 0.4746], ["N", "2i", 0.3661, 0.1307, 0.86], ["N", "2i", 0.3636, 0.8307, 0.9313], ["N", "2i", 0.402, 0.9749, 0.3603], ["Cl", "2i", 0.2231, 0.6658, 0.5845]], "relaxed_in": "r²SCAN+rVV10", "starting_structure": "a measured one from the Crystallography Open Database"}, "values": {"electron_mass_mₑ": 41, "electron_masses_by_direction_mₑ": {"at 6° from a": 24, "at 13° from b": 38, "at 4° from the normal to the ab plane": "over 50"}, "electron_density_of_states_mass_mₑ": 15, "effective_density_of_conduction_states_at_300_K_per_cm3": 1.5e+21, "conduction_bottom_at": "zone-boundary point k = (0, 0.5, 0)", "distance_to_the_next_conduction_band_eV": 0.0, "hole_mass_mₑ": 9.8, "hole_masses_by_direction_mₑ": {"along a": 3.5, "at 14° from b": "over 50", "at 12° from the normal to the ab plane": "over 50"}, "hole_density_of_states_mass_mₑ": 8.6, "effective_density_of_valence_states_at_300_K_per_cm3": 6.3e+20, "valence_top_at": "zone-boundary point k = (0.5, 0.5, 0)", "distance_to_the_next_valence_band_eV": 0.08}, "ground_state": {"method": "r²SCAN+rVV10", "program": "dft", "energy_above_hull_meV_per_atom": 140, "magnetic_order": "none"}, "notes_on_the_results": {"notes": ["Electrons, whose edge lies at the zone-boundary point k = (0, 0.5, 0): 24.4 mₑ at 6° from a, 38.3 at 13° from b and 180 at 4° from the normal to the ab plane, with a harmonic mean of 41.3. Their density-of-states mass, with all bands and valleys, is 15.3 mₑ. At the edge's own wavevector, the next band lies 0.07 eV higher. Among the states within 0.1 eV of the edge, that vertical distance falls to zero.", "Holes, whose edge lies at the zone-boundary point k = (0.5, 0.5, 0): 3.53 mₑ along a, 64 at 14° from b and 140 at 12° from the normal to the ab plane, with a harmonic mean of 9.79. Their density-of-states mass, with all bands and valleys, is 8.56 mₑ. At the edge's own wavevector, the next band lies 0.29 eV lower. Among the states within 0.1 eV of the edge, that vertical distance falls to about 0.08 eV.", "The remaining notes are on the crystal's structure and ground state.", "Its volume ends 8% smaller than in the measured structure from which it began. The calculation leaves out thermal and zero-point expansion."], "on_the_method": {"known_error": "We have no test on crystals of molecules or on bands as narrow as its electrons' and holes', whose masses depend strongly on the functional, and whose real carriers often hop as small polarons."}}, "run_times": {"this_property": ["r²SCAN+rVV10 single point with band energies, 5 runs (72 atoms, 18 k-points): from 13 s (bands at 7 k-points) to 98 s (bands at 299 k-points) on 16 vCPUs, summing to 5.5 min.", "BoltzTraP2, band interpolation and Boltzmann transport (72 atoms, 9 bands, 316 irreducible k-points): 4 s on 4 vCPUs (AMD EPYC).", "Together these used 89 vCPU-minutes."]}}